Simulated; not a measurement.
{"formula": "Eu2H2IBr", "space_group": "P4mm", "property": "effective masses", "method": {"name": "r²SCAN+rVV10 without spin–orbit coupling or phonons, as the bare bands' conductivity masses, averaged over each edge's carriers at 300 K", "program": "The DFT code and BoltzTraP2 26.3.1", "known_error": "We have no test on magnets or on bands as narrow as its holes', whose masses depend strongly on the functional, and whose real carriers often hop as small polarons."}, "notes": ["A carrier's mass is the harmonic mean over directions.", "The distance to the next band is the least at one k-point, among the states within 0.1 eV of the edge.", "A density-of-states mass is that of one band with both spins which would hold as many carriers.", "Spin–orbit coupling on its heavy atoms can change the masses markedly.", "The moments are held in their order, which a real crystal may have lost at 300 K. Another order, even of nearly the same energy, can halve or double a heavy mass.", "Values are capped at 50 mₑ. A heavier mass is only rough, and the interpolation's noise can make it far too light.", "r²SCAN+rVV10 puts europium's filled 4f states too high, so the holes here may be theirs where a real crystal's aren't.", "Coordinates of k are in the reciprocal axes of the conventional cell.", "The remaining notes are on the crystal's structure and ground state.", "r²SCAN can make the volume of a compound of divalent Eu 5% too small.", "r²SCAN puts europium's filled 4f states too high, so the real gap may be much wider than r²SCAN's.", "With spin–orbit coupling a gap in r²SCAN+rVV10 is usually too narrow, so it needn't be nearer the real one than the gap without.", "r²SCAN+rVV10 can choose the wrong magnetic order, or give one to a crystal that really has none."], "caution": "Some of these results are doubtful; see the notes after them.", "structure": {"cell": {"a": 4.161, "c": 7.729}, "sites": [["Eu", "1a", 0, 0, 0], ["Eu", "1b", 0.5, 0.5, 0.332], ["H", "2c", 0.5, 0, 0.1758], ["I", "1a", 0, 0, 0.536], ["Br", "1b", 0.5, 0.5, 0.8643]], "relaxed_in": "r²SCAN+rVV10", "starting_structure": "a calculated one, made by putting other elements into a structure from the Materials Project or the Crystallography Open Database and relaxing it with the learned potential PET-OMat"}, "values": {"electron_mass_mₑ": 0.61, "electron_masses_by_direction_mₑ": {"in the ab plane": 0.46, "along c": 1.8}, "electron_density_of_states_mass_mₑ": 0.45, "effective_density_of_conduction_states_at_300_K_per_cm3": 7.5e+18, "conduction_bottom_at": "Z", "distance_to_the_next_conduction_band_of_its_spin_eV": 0.64, "distance_to_the_conduction_bottom_of_the_other_spin_eV": 0.44, "hole_mass_mₑ": 41, "hole_masses_by_direction_mₑ": {"in the ab plane": 33, "along c": "over 50"}, "hole_density_of_states_mass_mₑ": 34, "effective_density_of_valence_states_at_300_K_per_cm3": 5e+21, "valence_top_at": "near k = (0.26, 0.11, 0)", "distance_to_the_next_valence_band_of_its_spin_eV": 0.0, "distance_to_the_valence_top_of_the_other_spin_eV": 2.59}, "ground_state": {"method": "r²SCAN+rVV10", "program": "dft", "energy_above_hull_meV_per_atom": 5, "magnetic_order": "ferromagnetic"}, "notes_on_the_results": {"notes": ["Holes, whose edge lies at a point near k = (0.26, 0.11, 0): 32.7 mₑ in the ab plane and 82 along c, with a harmonic mean of 40.9. Their density-of-states mass, that of one band with both spins which would hold as many carriers as all their valleys do, is 34.2 mₑ. At the edge's own wavevector, the next band of its spin lies 0.03 eV lower. Among the states within 0.1 eV of the edge, that vertical distance falls to zero. The other spin's edge lies about 2.59 eV lower.", "HSE06 puts the valence top at X, so the holes' masses may differ from these.", "The gap of these bands, 0.74 eV, is well under HSE06's, 2.51, so their edges may be other states than the real ones, or have other shapes.", "The remaining notes are on the crystal's structure and ground state.", "The crystal's strongest bonds, judged by their lengths, formed layers before its relaxation, and now form a three-dimensional network."]}, "run_times": {"this_property": ["r²SCAN+rVV10 single point with band energies, 5 runs (6 atoms, 512 k-points, spin-polarised): from 13 s (bands at 50 k-points) to 29 s (bands at 320 k-points) on 16 vCPUs, summing to 94 s.", "r²SCAN+rVV10 single point with band energies, 2 runs (6 atoms, 512 k-points, spin-polarised): 43 s (bands at 26 k-points) and 44 s (bands at 1 k-point) on 4 vCPUs (Intel Xeon).", "BoltzTraP2, band interpolation and Boltzmann transport (6 atoms, 17 bands, 342 irreducible k-points): 19 s on 4 vCPUs (AMD EPYC).", "Together these used 32 vCPU-minutes."]}}